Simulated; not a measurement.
{"formula": "CsAg2AlF6", "space_group": "R-3", "property": "band gap", "method": {"name": "HSE06, without phonons or spin–orbit coupling, but for the values that name the coupling", "program": "dft"}, "notes": ["The change that spin–orbit coupling makes to the gap is from HSE06 made self-consistent with it."], "structure": {"cell": {"a": 6.243, "c": 14.452}, "sites": [["Cs", "3a", 0, 0, 0], ["Ag", "6c", 0, 0, 0.2761], ["Al", "3b", 0, 0, 0.5], ["F", "18f", 0.0472, 0.2562, 0.4267]], "relaxed_in": "r²SCAN", "starting_structure": "a calculated one from the Alexandria database"}, "values": {"band_gap_eV": 4.63, "gap_type": "direct", "valence_top_at": "Γ", "conduction_bottom_at": "Γ", "least_direct_gap_eV": 4.63, "band_gap_with_spin_orbit_eV": 4.52, "least_direct_gap_with_spin_orbit_eV": 4.52}, "ground_state": {"method": "r²SCAN", "program": "dft", "energy_above_hull_meV_per_atom": 45, "band_gap_eV": 3.14, "magnetic_order": "none"}, "notes_on_the_results": {"on_the_method": {"known_error": "In our tests on ten ionic halides to which it gave 4 to 6 eV, HSE06 was 1.1 to 2.6 eV narrower than the measured band gap."}}, "run_times": {"this_property": ["HSE06 single point with band energies (10 atoms, 3×3×3 k-mesh, bands at 4 k-points): 21 s on 16 vCPUs (Intel Xeon).", "r²SCAN+SOC single point with band energies (10 atoms, 50 k-points, with a search for the band edges over many further k-points): 7 s on 16 vCPUs (Intel Xeon).", "HSE06+SOC single point (10 atoms, 3×3×3 k-mesh): 60 s on 16 vCPUs (Intel Xeon).", "Together these used 23 vCPU-minutes."]}}